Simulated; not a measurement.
{"formula": "Y5Zn2Te", "space_group": "I4/mcm", "property": "a calculation that gave no result", "of": {"calculation": "magnetocrystalline anisotropy", "settings": {"functional": "r2SCAN", "self-consistent": false}}, "method": {"name": "magnetocrystalline anisotropy, for the crystal as relaxed in r²SCAN", "program": "dft"}, "caution": "The crystal's structure or ground state is in some doubt; see the notes after the results.", "structure": {"cell": {"a": 8.165, "c": 12.657}, "sites": [["Y", "4c", 0, 0, 0], ["Y", "16l", 0.154, 0.654, 0.1414], ["Zn", "8h", 0.359, 0.859, 0], ["Te", "4a", 0, 0, 0.25]], "relaxed_in": "r²SCAN", "starting_structure": "a calculated one from the Alexandria database"}, "ground_state": {"method": "r²SCAN", "program": "dft", "energy_above_hull_meV_per_atom": 21, "magnetic_order": "ferromagnetic", "kind_of_order_is_decided_in_this_method": false}, "notes_on_the_results": {"notes": ["The anisotropy is not settled, since the spins' response to spin–orbit coupling could not be solved.", "The remaining notes are on the crystal's structure and ground state.", "The magnetic order is undecided, since the lowest states are too close to rank with confidence. DFT often gives a metal weak moments that the real one lacks, so this one's may not be real."]}, "run_times": {"this_calculation": ["r²SCAN single point with force-theorem magnetic anisotropy, stopped by an error (16 atoms, 5×5×5 k-mesh, spin-polarised): 51 s on 16 vCPUs (AMD EPYC)."]}}